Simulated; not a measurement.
{"formula": "SrAuAl4", "space_group": "Cmcm", "property": "Bader charges", "method": {"name": "r²SCAN, with Bader's analysis of the density", "program": "our DFT code", "known_error": "In our tests on over 100 crystals, our DFT code's and VASP's mean charges of an element differed by 0.01 e in the median, and by about 0.3 e at most, in perchlorates, where our DFT code's match a calculation with all the electrons."}, "notes": ["Sites are numbered by element in the order of the structure's list, and are given only where an element's atoms differ by 0.05 e or more.", "A Bader charge is not an oxidation state: in a salt it's usually smaller, and in an alloy it also counts how the atoms share the space.", "Our own script averages the atoms' charges, and gives any maximum of the density on a bond between two like atoms of a non-metal or metalloid to those atoms.", "Electrons between the atoms, as in an electride, count as an atom's unless the density has a maximum there.", "The values leave out spin–orbit coupling."], "structure": {"cell": {"a": 4.337, "b": 16.07, "c": 6.975}, "sites": [["Sr", "4c", 0, 0.3793, 0.25], ["Au", "4c", 0, 0.7245, 0.25], ["Al", "4a", 0, 0, 0], ["Al", "4c", 0, 0.5682, 0.25], ["Al", "8f", 0, 0.1806, 0.0557]], "relaxed_in": "r²SCAN", "starting_structure": "a calculated one from the Alexandria database"}, "values": {"mean_charges_e": {"Sr": 1.25, "Au": -3.51, "Al": 0.57}, "charges_of_unlike_sites_e": {"Al1": -0.27, "Al2": 0.3, "Al3": 1.11}, "mean_basin_volumes_Å3": {"Sr": 18.0, "Au": 36.0, "Al": 16.9}}, "ground_state": {"method": "r²SCAN", "program": "our DFT code", "energy_above_hull_meV_per_atom": 99, "magnetic_order": "none"}, "run_times": {"this_property": ["Our DFT code, r²SCAN single point with Bader charges (12 atoms, 360 k-points): 32 s on 4 vCPUs (AMD EPYC)."]}}